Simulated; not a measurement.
{"material": "amorphous Nb₀.₉Hf₀.₁O₂.₄₅ on monolayer WS₂", "family": "amorphous insulators on monolayer channels", "design": {"channel": "WS2", "host": "Nb", "guest": "Hf", "share": 0.1, "nitrogen": 0}, "what": "one periodic stack of amorphous Nb₀.₉Hf₀.₁O₂.₄₅ and monolayer WS₂, with two interfaces", "formula": "Hf3Nb28W12H8O80S24", "method": "A stack is periodic, with one perfect trigonal prismatic sheet of 12 formula units between the two faces of a film of the insulator. The film was melted and quenched alone by the learned potential PET-MAD, with every mass set to 25 u, and four hydrogens on each face, which extra anions balance (two H₂O in an oxide). Restraints kept it within 21 Å, the anions apart, and each hydrogen on an anion near its face. That potential, with D3's dispersion, laid the sheet on the film and set the stack's height. Then r²SCAN+rVV10 relaxed its atoms for up to about eight steps at Γ, and r²SCAN at one other k-point lined up the sheet and the film's middle by the potentials at their atoms. The insulator's edges are medians over 6 cells of the glass alone, which PET-MAD quenched and r²SCAN relaxed. They are from PBE0 with 1/ε∞ of exact exchange, in one snapshot of PET-MAD's zero-point and 300 K vibrations. The sheet is cut from the 2H crystal, as r²SCAN+rVV10 relaxes that. Its edges are the free sheet's in HSE06, each moved as spin–orbit coupling moves r²SCAN's. The code is our DFT code, but for the crystal, the spin–orbit shifts and the glass's ε∞, which are VASP's.", "check_against_measurements": {"summary": "This method failed its check, against 20 barriers for holes by photoemission on MoS₂ and WS₂ of one or more layers. A change of insulator was 1.31 eV off (root mean square), where 0.5 was allowed and predicting no change gives 1.28. The values were 1.0 eV off, and the worst, one each of TiO₂ and ZnO, 2.5 eV. Three changes of channel on silica were 0.95 eV off, against 0.57. Six conduction edges by internal photoemission were from 0.4 eV too low to 1.4 eV too high. These figures are from before hydrogen was tethered to the anions in the melt. The channel's gap, which the barrier for electrons subtracts, is unchecked, as are the density, the permittivity and the bonds.", "properties": {}}, "caveats": ["The barriers rest on the dipoles of the film's faces, which the potential and the assumed amount of hydrogen set, and the standard errors leave that out. The potential feels no long-range field, and nothing keeps a film unpolarised. So a stack's barriers are for the film's middle, between faces whose own can differ by 2 eV. An insulator that is grown on a sheet may meet it quite differently, and its screening of the sheet's gap isn't included.", "A stack has a gap if r²SCAN gives it over 0.3 eV at its one k-point. The others are averaged in, and the mean is unsound if they are the majority.", "By our own rule, a cell is partly crystallised if its cations' strongest Bragg peak is over half a perfect crystal's. Glassy ones have 0.15 to 0.4 of it, and some lie between.", "The hybrid's gaps of these glasses can miss those of real films by about 2 eV either way. Silica's is 9.9 eV against a measured 8.9 (Afanas'ev and Stesmans, 2000).", "The quick quench leaves defects in some films, such as molecules of water, or silicon with under four anions."], "this_stack": {"electron_barrier_ev": 0.365, "hole_barrier_ev": 2.898, "r2scan_gap_at_one_k_point_ev": 1.902}, "mean_of_all_stacks": {"electron_barrier_ev": 0.0, "hole_barrier_ev": 3.264, "percent_with_a_gap": 100.0}, "partly_crystallised": false, "strongest_bragg_peak_of_the_cations": 0.245, "closest_pair_across_without_hydrogen": {"atoms": "S–O", "angstrom": 3.04}, "hydrogens_on_no_anion": 0, "oxygens_with_two_or_more_hydrogens": 1, "quench_ps": 13.8, "structure_from_learned_potential": {"lattice_angstrom": [[10.97, 0.0, 0.0], [-5.485, 9.5, 0.0], [0.0, 0.0, 26.127]], "sites_fractional": [["W", 0.1569, 0.6727, 0.0578], ["S", 0.8237, 0.3382, 0.998], ["S", 0.8236, 0.3385, 0.1174], ["W", 0.3241, 0.005, 0.0578], ["S", 0.9906, 0.6718, 0.9979], ["S", 0.9904, 0.6718, 0.1175], ["W", 0.1573, 0.1714, 0.0578], ["S", 0.824, 0.8383, 0.998], ["S", 0.8247, 0.8391, 0.1178], ["W", 0.3245, 0.5052, 0.0582], ["S", 0.991, 0.1719, 0.9979], ["S", 0.9911, 0.1724, 0.1176], ["W", 0.4912, 0.8384, 0.0581], ["S", 0.1566, 0.5053, 0.9991], ["S", 0.1564, 0.5054, 0.117], ["W", 0.4907, 0.3382, 0.0578], ["S", 0.1577, 0.005, 0.9979], ["S", 0.1577, 0.0051, 0.1176], ["W", 0.658, 0.6719, 0.0582], ["S", 0.3243, 0.339, 0.9982], ["S", 0.3239, 0.3385, 0.1173], ["W", 0.8245, 0.0052, 0.0578], ["S", 0.4917, 0.6722, 0.9989], ["S", 0.4903, 0.6715, 0.1179], ["W", 0.6569, 0.1714, 0.0577], ["S", 0.3247, 0.838, 0.9981], ["S", 0.324, 0.8383, 0.1176], ["W", 0.8235, 0.5052, 0.0577], ["S", 0.4905, 0.1718, 0.9979], ["S", 0.4905, 0.172, 0.1175], ["W", 0.9907, 0.8385, 0.0578], ["S", 0.6567, 0.5052, 0.9981], ["S", 0.6568, 0.5045, 0.1177], ["W", 0.9894, 0.3372, 0.0578], ["S", 0.6574, 0.0046, 0.9981], ["S", 0.6577, 0.0055, 0.1176], ["O", 0.3658, 0.8277, 0.5041], ["O", 0.1366, 0.1574, 0.4137], ["O", 0.6068, 0.4277, 0.3238], ["O", 0.0963, 0.3128, 0.5853], ["O", 0.9322, 0.3554, 0.4906], ["O", 0.0062, 0.0751, 0.7047], ["O", 0.9463, 0.1432, 0.5014], ["O", 0.2149, 0.1574, 0.5033], ["O", 0.2798, 0.971, 0.5857], ["O", 0.3753, 0.5238, 0.6024], ["O", 0.2142, 0.2091, 0.7803], ["O", 0.6129, 0.7912, 0.405], ["Nb", 0.6616, 0.9631, 0.5837], ["O", 0.6921, 0.1323, 0.553], ["O", 0.5073, 0.4071, 0.5328], ["O", 0.1454, 0.3947, 0.6885], ["O", 0.6608, 0.9342, 0.5034], ["Nb", 0.6598, 0.4321, 0.4926], ["Nb", 0.2024, 0.0508, 0.3392], ["O", 0.0547, 0.7283, 0.8335], ["O", 0.8217, 0.697, 0.3527], ["Nb", 0.098, 0.4033, 0.5262], ["O", 0.0283, 0.7141, 0.5905], ["Nb", 0.5135, 0.7908, 0.4628], ["O", 0.5897, 0.1348, 0.3447], ["O", 0.4064, 0.4681, 0.8106], ["Nb", 0.7713, 0.1664, 0.4824], ["Nb", 0.4328, 0.388, 0.3014], ["O", 0.8632, 0.5595, 0.6686], ["Hf", 0.2491, 0.8185, 0.4349], ["O", 0.4863, 0.6815, 0.7004], ["Nb", 0.6645, 0.9621, 0.8103], ["Nb", 0.3013, 0.3048, 0.4407], ["O", 0.4556, 0.3586, 0.2317], ["Nb", 0.7446, 0.3896, 0.6258], ["Nb", 0.4108, 0.3355, 0.7617], ["Nb", 0.8221, 0.9719, 0.6816], ["Nb", 0.0348, 0.0481, 0.4816], ["O", 0.9646, 0.8921, 0.5292], ["O", 0.3319, 0.7855, 0.8586], ["O", 0.4472, 0.565, 0.3003], ["Nb", 0.8786, 0.5875, 0.3952], ["O", 0.6319, 0.9561, 0.6602], ["Nb", 0.4788, 0.087, 0.7494], ["O", 0.4753, 0.9364, 0.4237], ["Nb", 0.3789, 0.6094, 0.8355], ["O", 0.3193, 0.6711, 0.4231], ["O", 0.75, 0.9943, 0.7482], ["O", 0.7794, 0.449, 0.5566], ["O", 0.3949, 0.9872, 0.6782], ["O", 0.9971, 0.9773, 0.3315], ["O", 0.2199, 0.2368, 0.3009], ["Nb", 0.2557, 0.7918, 0.5636], ["O", 0.5761, 0.0633, 0.817], ["Nb", 0.935, 0.7095, 0.5293], ["O", 0.2459, 0.4591, 0.2215], ["O", 0.4797, 0.6375, 0.5029], ["O", 0.2328, 0.9697, 0.2892], ["O", 0.4244, 0.8696, 0.753], ["O", 0.6338, 0.1981, 0.7179], ["O", 0.8155, 0.4135, 0.3708], ["O", 0.2323, 0.4024, 0.4831], ["O", 0.6139, 0.5086, 0.7469], ["O", 0.4478, 0.8535, 0.5944], ["O", 0.4633, 0.2855, 0.4465], ["O", 0.353, 0.1591, 0.7135], ["O", 0.8417, 0.3088, 0.6335], ["O", 0.7718, 0.7864, 0.6867], ["O", 0.4864, 0.2421, 0.7946], ["O", 0.3566, 0.4445, 0.3889], ["O", 0.5642, 0.7684, 0.829], ["Nb", 0.5444, 0.5867, 0.5646], ["O", 0.1816, 0.5341, 0.3267], ["O", 0.2352, 0.5934, 0.7963], ["O", 0.4013, 0.4093, 0.6919], ["O", 0.8471, 0.0276, 0.6115], ["O", 0.6271, 0.5363, 0.6262], ["Nb", 0.5938, 0.5945, 0.6906], ["O", 0.1138, 0.6763, 0.7336], ["Nb", 0.2336, 0.3615, 0.6417], ["O", 0.6443, 0.776, 0.5838], ["O", 0.1641, 0.5858, 0.547], ["O", 0.3231, 0.5376, 0.9017], ["Hf", 0.4225, 0.8154, 0.6763], ["O", 0.2335, 0.1837, 0.6309], ["O", 0.675, 0.2706, 0.4639], ["Nb", 0.5918, 0.9735, 0.3618], ["O", 0.6738, 0.5025, 0.4246], ["O", 0.9875, 0.929, 0.7976], ["Nb", 0.3449, 0.6111, 0.3539], ["O", 0.2235, 0.7189, 0.6409], ["Nb", 0.83, 0.8699, 0.3649], ["O", 0.13, 0.7951, 0.4996], ["O", 0.0817, 0.8817, 0.6893], ["O", 0.3894, 0.2241, 0.3523], ["O", 0.7377, 0.9537, 0.3284], ["O", 0.438, 0.8122, 0.3323], ["Nb", 0.2144, 0.7683, 0.7954], ["O", 0.9031, 0.9072, 0.4305], ["Nb", 0.1164, 0.0256, 0.752], ["O", 0.0731, 0.6837, 0.3955], ["O", 0.245, 0.9502, 0.7794], ["O", 0.8171, 0.0357, 0.8565], ["Hf", 0.5913, 0.2982, 0.3824], ["O", 0.7314, 0.6358, 0.5231], ["Nb", 0.3577, 0.1136, 0.6369], ["Nb", 0.0514, 0.708, 0.671], ["O", 0.8891, 0.5793, 0.4718], ["O", 0.2322, 0.9681, 0.3993], ["O", 0.5392, 0.2479, 0.6204], ["O", 0.7507, 0.0937, 0.4182], ["H", 0.3836, 0.3412, 0.2067], ["H", 0.3208, 0.5277, 0.2426], ["H", 0.166, 0.4689, 0.2317], ["H", 0.1494, 0.2455, 0.282], ["H", 0.2599, 0.5492, 0.9244], ["H", 0.3891, 0.8753, 0.875], ["H", 0.8944, 0.0189, 0.8492], ["H", 0.0051, 0.7812, 0.8294]]}, "structure_after_r2scan": {"lattice_angstrom": [[10.97, 0.0, 0.0], [-5.485, 9.5, 0.0], [0.0, 0.0, 26.127]], "sites_fractional": [["W", 0.18, 0.7221, 0.0678], ["S", 0.8466, 0.3881, 0.0081], ["S", 0.8467, 0.388, 0.1283], ["W", 0.3468, 0.055, 0.0678], ["S", 0.013, 0.7217, 0.008], ["S", 0.0137, 0.7216, 0.1282], ["W", 0.1798, 0.2215, 0.0681], ["S", 0.8465, 0.8878, 0.0082], ["S", 0.8471, 0.8885, 0.1284], ["W", 0.3472, 0.5553, 0.0681], ["S", 0.0131, 0.2211, 0.008], ["S", 0.013, 0.221, 0.1282], ["W", 0.5137, 0.8885, 0.0683], ["S", 0.1797, 0.5545, 0.0082], ["S", 0.1797, 0.5555, 0.1279], ["W", 0.5136, 0.3883, 0.0679], ["S", 0.1797, 0.0548, 0.008], ["S", 0.1806, 0.0552, 0.1282], ["W", 0.6804, 0.7215, 0.0686], ["S", 0.3466, 0.388, 0.008], ["S", 0.3468, 0.3884, 0.1278], ["W", 0.8466, 0.0547, 0.0681], ["S", 0.5151, 0.7228, 0.0086], ["S", 0.5134, 0.7217, 0.1286], ["W", 0.6802, 0.2214, 0.0681], ["S", 0.3474, 0.8884, 0.0078], ["S", 0.3464, 0.8883, 0.128], ["W", 0.8468, 0.5548, 0.0682], ["S", 0.5138, 0.2217, 0.0079], ["S", 0.5132, 0.2213, 0.1279], ["W", 0.0134, 0.8882, 0.0682], ["S", 0.6804, 0.5553, 0.0081], ["S", 0.6799, 0.5542, 0.1284], ["W", 0.013, 0.3876, 0.0682], ["S", 0.6799, 0.0547, 0.008], ["S", 0.6803, 0.0551, 0.1284], ["O", 0.3705, 0.818, 0.4985], ["O", 0.1278, 0.1369, 0.4076], ["O", 0.6026, 0.4127, 0.3307], ["O", 0.089, 0.3171, 0.5753], ["O", 0.9279, 0.3416, 0.4787], ["O", 0.9941, 0.0466, 0.7011], ["O", 0.9479, 0.1368, 0.4968], ["O", 0.2139, 0.1462, 0.4961], ["O", 0.258, 0.9477, 0.5816], ["O", 0.3663, 0.5159, 0.5989], ["O", 0.1883, 0.1845, 0.7777], ["O", 0.6116, 0.7742, 0.3998], ["Nb", 0.656, 0.9481, 0.5814], ["O", 0.6911, 0.1145, 0.5477], ["O", 0.4922, 0.3888, 0.5339], ["O", 0.1099, 0.3682, 0.6799], ["O", 0.6599, 0.9177, 0.4987], ["Nb", 0.647, 0.3999, 0.4997], ["Nb", 0.198, 0.0379, 0.3351], ["O", 0.0771, 0.7246, 0.821], ["O", 0.8143, 0.6736, 0.355], ["Nb", 0.0963, 0.3949, 0.5124], ["O", 0.0086, 0.6902, 0.5886], ["Nb", 0.5131, 0.7749, 0.4578], ["O", 0.5822, 0.1217, 0.3419], ["O", 0.3756, 0.4361, 0.8138], ["Nb", 0.7683, 0.1467, 0.4775], ["Nb", 0.431, 0.3796, 0.3069], ["O", 0.8688, 0.5238, 0.6696], ["Hf", 0.2457, 0.8036, 0.4311], ["O", 0.4576, 0.6654, 0.6946], ["Nb", 0.6224, 0.9475, 0.8033], ["Nb", 0.3007, 0.2833, 0.4314], ["O", 0.4512, 0.3309, 0.2393], ["Nb", 0.7188, 0.3437, 0.635], ["Nb", 0.3771, 0.3203, 0.7573], ["Nb", 0.805, 0.957, 0.6822], ["Nb", 0.0324, 0.0374, 0.4762], ["O", 0.9568, 0.8837, 0.5244], ["O", 0.4019, 0.839, 0.8446], ["O", 0.4526, 0.5581, 0.2964], ["Nb", 0.8709, 0.5652, 0.3977], ["O", 0.6183, 0.94, 0.6581], ["Nb", 0.4732, 0.0935, 0.7398], ["O", 0.4747, 0.9217, 0.4181], ["Nb", 0.3889, 0.6006, 0.8365], ["O", 0.3196, 0.658, 0.4179], ["O", 0.7445, 0.9903, 0.7492], ["O", 0.7427, 0.394, 0.5611], ["O", 0.3842, 0.9803, 0.6735], ["O", 0.9927, 0.9471, 0.326], ["O", 0.2209, 0.2259, 0.3013], ["Nb", 0.2526, 0.7796, 0.5556], ["O", 0.5881, 0.0964, 0.7989], ["Nb", 0.93, 0.702, 0.5266], ["O", 0.1847, 0.3818, 0.2325], ["O", 0.4801, 0.6219, 0.4984], ["O", 0.2511, 0.9779, 0.2844], ["O", 0.4458, 0.8812, 0.7475], ["O", 0.6128, 0.2321, 0.7005], ["O", 0.8114, 0.3914, 0.3739], ["O", 0.2303, 0.3856, 0.4712], ["O", 0.5831, 0.4961, 0.7458], ["O", 0.443, 0.8485, 0.5903], ["O", 0.4607, 0.2682, 0.4499], ["O", 0.3246, 0.1447, 0.7062], ["O", 0.8085, 0.2549, 0.6348], ["O", 0.7482, 0.7699, 0.6874], ["O", 0.465, 0.2325, 0.7859], ["O", 0.3586, 0.4335, 0.381], ["O", 0.5564, 0.7404, 0.809], ["Nb", 0.5344, 0.5707, 0.5629], ["O", 0.1809, 0.5229, 0.3202], ["O", 0.2378, 0.5927, 0.8038], ["O", 0.3711, 0.3956, 0.6895], ["O", 0.8376, 0.0122, 0.6115], ["O", 0.6117, 0.5211, 0.6273], ["Nb", 0.5702, 0.5824, 0.689], ["O", 0.183, 0.696, 0.719], ["Nb", 0.2116, 0.3484, 0.6345], ["O", 0.6374, 0.763, 0.58], ["O", 0.1605, 0.5784, 0.5324], ["O", 0.3741, 0.5869, 0.908], ["Hf", 0.4013, 0.8019, 0.6706], ["O", 0.2102, 0.1726, 0.6228], ["O", 0.6633, 0.2428, 0.463], ["Nb", 0.59, 0.9617, 0.3566], ["O", 0.677, 0.4829, 0.4311], ["O", 0.9898, 0.8924, 0.7925], ["Nb", 0.3447, 0.602, 0.3477], ["O", 0.2135, 0.6923, 0.6273], ["Nb", 0.8247, 0.85, 0.3608], ["O", 0.1333, 0.7949, 0.4966], ["O", 0.0671, 0.8459, 0.6864], ["O", 0.3775, 0.2137, 0.3615], ["O", 0.7368, 0.9393, 0.3244], ["O", 0.4358, 0.8017, 0.3269], ["Nb", 0.2414, 0.7713, 0.7865], ["O", 0.8986, 0.8958, 0.4258], ["Nb", 0.1082, 0.0038, 0.7465], ["O", 0.0667, 0.6602, 0.3967], ["O", 0.2611, 0.9536, 0.7725], ["O", 0.7433, 0.0027, 0.8601], ["Hf", 0.5877, 0.2779, 0.3863], ["O", 0.7268, 0.6106, 0.5277], ["Nb", 0.3307, 0.0969, 0.6298], ["Nb", 0.048, 0.681, 0.6639], ["O", 0.8957, 0.5669, 0.4756], ["O", 0.2258, 0.9468, 0.3935], ["O", 0.5073, 0.2219, 0.6111], ["O", 0.7467, 0.0754, 0.4131], ["H", 0.3858, 0.2549, 0.2178], ["H", 0.2795, 0.458, 0.2278], ["H", 0.146, 0.4227, 0.2561], ["H", 0.1733, 0.2489, 0.274], ["H", 0.3002, 0.5644, 0.933], ["H", 0.3924, 0.8801, 0.876], ["H", 0.8294, 0.0022, 0.8678], ["H", 0.0268, 0.7797, 0.8184]]}, "definitions": "The barrier for holes is the channel's valence edge less the insulator's, and that for electrons is the insulator's conduction edge less the channel's. By our own rule, the glass's valence edge passes over one filled level for every 20 anions, which in oxides usually puts it 0.2 to 0.7 eV under the highest, and with nitrogen can put it further. Its conduction edge passes over up to as many empty levels that are spread over fewer than ten atoms.", "run_times": ["r²SCAN and HSE06 on the channel in our DFT code, 2 runs (3 to 12 atoms): 22 to 28 s each on 16 vCPUs (AMD EPYC, Intel Xeon).", "melt, quench and vibrations of the glass with PET-MAD, 6 runs (100 atoms): 1,700 to 2,120 s each on 4 vCPUs (AMD EPYC).", "r²SCAN relaxation of the glass in our DFT code, 6 runs (100 atoms): 446 to 1,122 s each on 16 vCPUs (AMD EPYC, Intel Xeon).", "levels of the glass in our DFT code, once with HSE06 and twice with dielectric-dependent PBE0, 6 runs (100 atoms): 338 to 763 s each on 16 vCPUs (AMD EPYC, Intel Xeon).", "melt and quench of the film with PET-MAD, 16 runs (119 atoms): 1,902 to 2,332 s each on 4 vCPUs (AMD EPYC).", "relaxation of the sheet on the film with PET-MAD and D3, 16 runs (155 atoms): 352 to 698 s each on 4 vCPUs (AMD EPYC).", "r²SCAN+rVV10 relaxation of the stack in our DFT code, 16 runs (155 atoms): 66 to 136 s each on 16 vCPUs (AMD EPYC)."]}